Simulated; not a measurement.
{"fragment": "Mo", "formula": "Mo", "covered_by": "Si*, 20 in the cell, or 14.8 a nm²", "face": "Mo₃Si(110)", "about": "Part of a network of reactions for the thermal atomic layer deposition of Mo3Si on itself. The slab was cut from the crystal at rev-vdW-DF2's lattice (a = 4.891 Å), and is 6.7 Å thick, with its lowest 44% of atoms held and Si outermost. In rev-vdW-DF2 it had the lowest surface energy of 15 endings of 5 low-index faces that aren't polar, each in its smallest cell, at chemical potentials midway between those of the film's equilibria with its two neighbouring solids. In rev-vdW-DF2's tests of this slab with Cl, CO and an adatom, a finer k-mesh than the energies' moved an energy of adsorption by up to 0.008 eV (0.5%), a wider cell (where the site was the same) by 0.005 eV (0.3%), and more held layers by 0.05 eV (3.1%), where the percentages are of those energies' mean size.", "method": "Plane-wave PAW DFT in our DFT code. rev-vdW-DF2 made the structures and vibrations, from starts that learned potentials proposed, and r²SCAN+rVV10, optB88-vdW and RPBE are single points on those structures. optB88-vdW is close kin to rev-vdW-DF2, so their agreement shows little. RPBE has no dispersion, so it binds large fragments too weakly, to the slab and to each other. A star marks what is adsorbed. Energies are electronic, with no zero-point energy unless they say so. PET-MAD ran with D3 dispersion. The slab is Mo48Si24, with its lowest 32 atoms held, in a cell of 1.35 nm² by 22.5 Å, with a dipole correction. Its k-mesh is 2×2 shifted for structures and 3×3 shifted for energies, which are extrapolated from a Gaussian smearing of 0.2 eV. Each energy had a search for lower electronic states. rev-vdW-DF2's also tested for a magnet, and the other methods have spin only where it found one. In a bond or a structure the slab's atoms are marked (s) and the layer's (l), and z is from the slab's highest atom under the layer alone. Atoms count as bonded within 1.22 times the sum of their covalent radii plus 0.1 Å, and hollows of different stacking aren't told apart. Wavenumbers are with the slab held still, so by the reduced mass the stretch of a bond to one of its atoms is too low, by up to about half where that atom is much the lighter. The layer is held still too, so the stretch of a heavy atom's bond to one of its light atoms can be several times too low. The layer serves as the surface. Its atoms stay near their places in the lowest arrangement found in which all touch the slab, and none of the slab's moves by over about 1.8 Å. Each energy is taken against that layer alone. Whatever the equation names is added to the whole layer. Whether such a layer would form, or last at a process's temperature, isn't tested here.", "the_layer_alone_in_rev-vdW-DF2": {"copies_by_their_bonds": {"Si to 3 Mo and 2 Si": 8, "Si to 2 Mo and 1 Si": 4, "Si to 1 Mo and 1 Si": 4, "Si to 2 Mo and 2 Si": 2, "Si to 1 Mo": 2}, "contacts_of_bonding_length_between_copies": {"Si–Si": 27}}, "known_errors": ["Against 9 binding energies of H, O and small molecules on Ru, Rh and Ir, derived from measurements, the mean absolute error was 0.33 eV (29% of the mean size) in rev-vdW-DF2, 0.49 (43%) in r²SCAN+rVV10, 0.33 (29%) in optB88-vdW and 0.29 (25%) in RPBE. In rev-vdW-DF2, all of them were too strong. RPBE's error is mostly that of NH₃ and two alkanes, which it binds too weakly or not at all. In rev-vdW-DF2, 7 differences between them of over 0.2 eV (0.61 on average) were 25% off, and 100% had the right sign. So rev-vdW-DF2 missed our pass mark (0.2 eV and 25%, with differences under 50% off and 85% right in sign). Trends between faces are barely tested. No measured case had a halogen, a precursor or a large ligand, or was on Mo or a compound.", "That check is of clean faces. Among spectators only two values were checked, water's binding among O on Ru and CO's barrier to burning among O on Rh (with 0.44 of a layer, against the measured 0.5), and the mean absolute error was 0.18 eV (20% of the mean size) in rev-vdW-DF2, 0.33 (37%) in r²SCAN+rVV10, 0.18 (21%) in optB88-vdW and 0.27 (30%) in RPBE. These are too few for a pass.", "A lower arrangement may exist. A fragment that is no step's reactant has seldom had such a start.", "Of 161 random states and tops on covered faces, a search twice as long from another seed found one lower by over 0.1 eV for 29 (18%), by 1.12 eV at most, and only a higher one for 25. It found one for 1 of the 2 that had none.", "In 14 random cases with no spin in the narrower cells, VASP's r²SCAN+rVV10 gave the saddles' heights over their two ends within 0.008 eV of this program's on average (1.0% of their mean size), and 0.04 eV at worst."], "search": "The learned potential PET-MAD relaxed 32 starts. Another learned potential relaxed the lowest again, with more starts. DFT relaxed 2 of the proposed structures.", "reaction": "Mo(solid) → Mo*", "its_energy_eV": {"covered": {"rev-vdW-DF2": 0.62, "r²SCAN+rVV10": 0.47, "optB88-vdW": 0.65, "RPBE": 0.45, "range": "0.20 eV, 37% of their mean size (0.18 eV without RPBE)", "signs": "agree"}, "clean": {"rev-vdW-DF2": 1.19, "r²SCAN+rVV10": 1.27, "optB88-vdW": 1.19, "RPBE": 1.09}}, "rise_from_the_clean_face_eV": {"rev-vdW-DF2": -0.57, "r²SCAN+rVV10": -0.8, "optB88-vdW": -0.54, "RPBE": -0.64, "range": "0.26 eV, 41% of their mean size (0.26 eV without RPBE)", "signs": "agree"}, "in_rev-vdW-DF2": {"bonded": "Mo to 1 Mo and 6 Si", "bonded_on_the_clean_face": "Mo to 3 Mo and 3 Si", "bonds_to_the_slab_Å": {"Mo1–Si(l)": [2.4, 2.4, 2.47, 2.52, 2.64], "Mo1–Si(s)": [2.47], "Mo1–Mo(s)": [3.15]}, "bader_charge_e": 0.07, "work_function_eV": {"the_layer_alone": 4.7, "with_it": 4.53}, "wavenumbers_cm-1": "186 201 216", "structure_Å": "Mo1 0.00 0.00 2.08; Mo(s) -1.59 0.04 -0.64; Si(s) 0.70 -0.99 -0.07; Si(l) 1.79 1.03 0.74; Si(l) -1.26 -1.97 1.52; Si(l) -2.49 0.32 1.79; Si(l) 1.89 -1.84 1.98; Si(l) -0.66 2.03 0.99"}, "run_times": ["a search for a fragment's layers with the learned potential PET-MAD (104 atoms): 2,033 s on 16 vCPUs (AMD EPYC).", "anneals by molecular dynamics, and relaxations with a learned potential, and not DFT (92 atoms): 119 s on one shared H100.", "relaxations with a learned potential, and not DFT, 2 runs (92 to 93 atoms): 2 to 7 s each on one shared H100.", "rev-vdW-DF2 relaxation of a slab in our DFT code, 7 runs (92 to 93 atoms): 76 to 328 s each on 16 vCPUs (AMD EPYC, Intel Xeon).", "rev-vdW-DF2 single point on a slab in our DFT code, with a search for lower electronic states, 3 runs (92 to 93 atoms): 78 to 422 s each on 16 vCPUs (AMD EPYC, Intel Xeon).", "a search for a fragment's poses with the learned potential PET-MAD (93 atoms): 174 s on 16 vCPUs (AMD EPYC).", "r²SCAN+rVV10 single point on a slab in our DFT code, with a search for lower electronic states, 2 runs (92 to 93 atoms): 185 to 298 s each on 16 vCPUs (AMD EPYC, Intel Xeon).", "optB88-vdW single point on a slab in our DFT code, with a search for lower electronic states, 2 runs (92 to 93 atoms): 56 to 113 s each on 16 vCPUs (AMD EPYC, Intel Xeon).", "RPBE single point on a slab in our DFT code, with a search for lower electronic states, 2 runs (92 to 93 atoms): 54 to 55 s each on 16 vCPUs (AMD EPYC).", "rev-vdW-DF2 force constants of an adsorbate by finite differences in our DFT code (93 atoms): 82 s on 16 vCPUs (AMD EPYC)."]}